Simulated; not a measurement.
{"title": "Br₂ breaking the Si–Si back bond of (*Si)₃SiH, on Si(111), with one H on each top Si atom", "sort": "cleavage of a back bond", "process": "chemical etching, by neutral molecules or atoms in a vacuum, with no ions, light or solvent", "equation": "(*Si)₃SiH + Br₂(g) → (*Si)₂SiHBr + *SiBr", "notation": "A star marks an atom that is bound to the rest of the solid, a dot a dangling bond, and (g) one molecule or atom in the gas.", "surface": "Si(111), with one H on each top Si atom.", "molecules": ["Br₂, bromine"], "series": [{"series": "A molecule breaks one of a surface atom's bonds (the proton's relay: none; the surface: Si(111), with one H on each top Si atom; the site: 1; the bond: to *Si (a back bond); the atom's end groups: H; the atom's bonds to the solid: 3)", "what_changes": "the etchant", "here": "Br₂"}, {"series": "A molecule breaks one of a surface atom's bonds (the etchant: Br₂; the proton's relay: none; the surface: Si(111), with one H on each top Si atom; the site: 1; the bond: to *Si (a back bond); the atom's bonds to the solid: 3)", "what_changes": "the atom's end groups", "here": "H"}, {"series": "A molecule breaks one of a surface atom's bonds (the etchant: Br₂; the proton's relay: none; the atom's end groups: H; the atom's bonds to the solid: 3; the kind of bond: one to the solid)", "what_changes": "the surface and its site, and where an atom has unlike bonds the one that breaks", "here": "Si(111), with one H on each top Si atom; site 1; (*Si)₃SiH; bond to *Si (a back bond)"}], "method": {"slab": "The slab was cut from the bulk crystal, with 3 bilayers and an H-capped back. The lowest bilayer and its H are held. For this record DFT relaxed all but the 27 held atoms of the slab's 72 (Si₅₄H₁₈), in a periodic cell of 11.53 by 11.53 Å at 120° (1.15 nm²) that is 27.5 Å high.", "dft": "Plane-wave PAW DFT, with a cutoff of 510 eV (around which the plane waves fade out), a 2×2 mesh of k-points shifted from Γ by 0.5 and 0.5 of a step, Gaussian smearing of 0.01 eV and a dipole correction. Each gas is one molecule in a box, at the same cutoff. Structures were converged on r²SCAN+rVV10's own forces, to 0.03 eV/Å unless a doubt says otherwise, by our optimiser, in which a learned potential only chooses the next point. Each energy is then a single point with a search for lower electronic states, magnetic ones included. The values in HSE06-D3(BJ), rev-vdW-DF2 and RPBE are such single points on r²SCAN+rVV10's structures, and not those methods' own minima or saddles. RPBE has no dispersion term, so can put a state that dispersion binds, as it does a large adsorbed molecule, far too high. The values on a finer k-mesh are single points on the same structures.", "search": "Paths were searched with the potential PET-MAD (PET-MAD-S 1.6, learned from r²SCAN without spin), with D3(BJ) added. From 3 choices of reacting atoms it relaxed 114 poses with the bonds half made, tried to climb from 9 of them to saddles, and drove the bonds from 26 other starts, and found 16 paths, repeats included. One of the lowest paths was then tried in DFT. Each saddle has a negative curvature in DFT, and was followed down on both sides. A lower path, or another reaction altogether, may exist. Any barrier between the gas and the path's start wasn't searched for in DFT. Beside those counts, a second search from 26 new starts, with another learned potential, offered DFT no further path. Paths that begin after some other reaction were refused. That was so for 13 of the first search's tries, so another reaction may come first. The lowest product was also sought by a second search, from new starts.", "clusters": "A value “on a cluster” is the slab's in HSE06-D3(BJ), plus the named method's less HSE06-D3(BJ)'s on H22Br2Si13, which is cut from each structure around the reacting atoms, with H on its 19 cut bonds. A gas is its own cluster. Those runs are the DFT code's, all-electron and scalar-relativistic, with the functionals in x2c-TZVPPall with added diffuse functions, and with no counterpoise correction. Whatever the cluster leaves out, such as most of a molecule's binding by dispersion, stays the hybrid's. As a test of the cut, the change from r²SCAN+rVV10 to HSE06-D3(BJ) in the barrier differs by 0.02 eV between cluster and slab, or 2% of that value.", "zero_point_terms": "They are harmonic, from the vibrations of 12 atoms at and around the reacting bonds, with all the others held.", "warnings": "The optimiser's points go through the program's interface for dynamics, which can warn of a trajectory's energy whenever the search jumps to an unrelated structure. A real change of electronic state at a given structure shows against its single point, and is then listed as a doubt."}, "known_errors": ["Where 17 saddles from the same search were set against experiments, mostly for small molecules on silicon and metals, r²SCAN+rVV10's energy from the gas was off by 0.38 eV on average (70% of their mean size), and too low in 16. Against seven measured activation energies of eliminations from silanes, halodisilanes and germanes in the gas, r²SCAN+rVV10 with zero-point terms was off by 0.18 eV on average (8%), and missed our mark on the changes between like reactions (0.28 eV off, or about 100% of their mean size). On those molecules ωB97M-V (7%) and CCSD(T) (5%) met our marks. The highest step of one atom's removal didn't predict the measured activation energies of eight whole etches of Si and SiO₂, and missed our mark. Three of those, all by halogens or their atoms, had a stage for which no path to a stable product was found, and the other five were off by 0.8 eV on average (about 80%).", "In a random 44 steps with a whole barrier, a harder search from another seed moved that by a mean 0.04 eV (3%), and lowered no highest saddle by over 0.05 eV, but in two it found only a barrier 0.3 or 0.5 eV (5 or 48%) higher. Of eight with a partial or stray path, it lowered one by 1.05 eV (75% of those barriers' mean). Of 11 with no barrier, it gave a saddle in one. ", "Energies are electronic ones, extrapolated to no smearing, with no zero-point, thermal or entropy terms and no spin–orbit coupling. They hold for this slab and coverage, and the slab's size wasn't varied for this case."], "doubts": ["In this step both of the molecule's halves form new bonds. A step in which one atom is taken and the rest escapes as a radical wasn't searched, and may be easier.", "Some of these results are doubtful; see the notes after them."], "reacting_bonds": {"mechanism_searched": "The reacting Si atom gains Br, and the Si atom from which it parts gains Br.", "site_and_mechanism": "directly", "bonds_to_form": ["Si46–Br73", "Si45–Br74"], "bonds_to_break": ["Br73–Br74", "Si46–Si45"]}, "outcome": "Two saddles were found on the path.", "values": [{"quantity": "barrier", "definition": "The energy of saddle 1 less that of the path's start. It's the path's largest rise from a minimum to a later saddle. Another of the path's saddles or minima, which is less sure or has reacted further, would give 1.22 eV in RPBE.", "eV": {"r²SCAN+rVV10": 0.91, "HSE06-D3(BJ)": 1.04, "rev-vdW-DF2": 0.85, "RPBE": 1.09, "ωB97M-V on a cluster": 1.19, "r²SCAN+rVV10 on a finer k-mesh": 0.9}, "agreement": "The slab's 3 methods with dispersion span 0.19 eV, or 21% of r²SCAN+rVV10's value.", "zero_point_term_to_add_eV": {"r²SCAN+rVV10": 0.01}}, {"quantity": "saddle's energy from the gas", "definition": "The energy of saddle 1 less that of the reactants apart. It's negative where the saddle lies below the gas's level. Another of the path's saddles or minima, which is less sure or has reacted further, would give 1.32 eV in RPBE.", "eV": {"r²SCAN+rVV10": 0.61, "HSE06-D3(BJ)": 0.68, "rev-vdW-DF2": 0.53, "RPBE": 1.19, "ωB97M-V on a cluster": 1.01, "r²SCAN+rVV10 on a finer k-mesh": 0.61}, "agreement": "The slab's 3 methods with dispersion agree on the sign, and span 0.15 eV, or 25% of r²SCAN+rVV10's value. RPBE, without dispersion, has the same sign as r²SCAN+rVV10.", "zero_point_term_to_add_eV": {"r²SCAN+rVV10": 0.01}}, {"quantity": "reverse barrier, with further reactions", "definition": "The energy of saddle 1 less that of the path's end. It's the largest such rise on the way back from the path's end. Another of the path's saddles or minima, which is less sure or has reacted further, would give 0.40 eV in RPBE. It isn't that of the equation as written, since other bonds have changed too (in the path's end, Si30–Si45 parted).", "eV": {"r²SCAN+rVV10": 0.39, "HSE06-D3(BJ)": 0.49, "rev-vdW-DF2": 0.32, "RPBE": 0.27, "ωB97M-V on a cluster": 0.93, "r²SCAN+rVV10 on a finer k-mesh": 0.39}, "agreement": "The slab's 3 methods with dispersion span 0.17 eV, or 44% of r²SCAN+rVV10's value.", "zero_point_term_to_add_eV": {"r²SCAN+rVV10": -0.01}}, {"quantity": "largest rise", "definition": "Each method's own largest rise from one state to a later one, between the reactants and the products, among the states that it calculated. In r²SCAN+rVV10 it's from the path's start to saddle 1.", "eV": {"r²SCAN+rVV10": 0.91, "HSE06-D3(BJ)": 1.04, "rev-vdW-DF2": 0.85, "RPBE": 1.32, "ωB97M-V on a cluster": 1.19, "r²SCAN+rVV10 on a finer k-mesh": 0.9}, "agreement": "The slab's 3 methods with dispersion span 0.19 eV, or 21% of r²SCAN+rVV10's value.", "zero_point_term_to_add_eV": {"r²SCAN+rVV10": 0.01}}, {"quantity": "adsorption energy", "definition": "The energy of the path's start less that of the reactants apart. It's negative where the gas binds, before it reacts. Only places near the reacting sites were searched.", "eV": {"r²SCAN+rVV10": -0.3, "HSE06-D3(BJ)": -0.35, "rev-vdW-DF2": -0.32, "RPBE": 0.1, "ωB97M-V on a cluster": -0.18, "r²SCAN+rVV10 on a finer k-mesh": -0.3}, "agreement": "The slab's 3 methods with dispersion agree on the sign, and span 0.05 eV, or 17% of r²SCAN+rVV10's value. RPBE, without dispersion, has the opposite sign to r²SCAN+rVV10.", "zero_point_term_to_add_eV": {"r²SCAN+rVV10": 0.0}}, {"quantity": "reaction energy, with further reactions", "definition": "The energy of the path's end less that of the reactants apart. It's negative where the step releases energy. The product is the minimum in which this path ends, and may not be the lowest. It isn't that of the equation as written, since other bonds have changed too (in the path's end, Si30–Si45 parted).", "eV": {"r²SCAN+rVV10": 0.22, "HSE06-D3(BJ)": 0.19, "rev-vdW-DF2": 0.21, "RPBE": 0.92, "ωB97M-V on a cluster": 0.08, "r²SCAN+rVV10 on a finer k-mesh": 0.22}, "agreement": "The slab's 3 methods with dispersion agree on the sign, and span 0.03 eV, or 14% of r²SCAN+rVV10's value. RPBE, without dispersion, has the same sign as r²SCAN+rVV10.", "zero_point_term_to_add_eV": {"r²SCAN+rVV10": 0.02}}], "rate_constants": {"about": "log₁₀ of rates in s⁻¹ over one saddle at one site, by harmonic transition-state theory. Each takes its method's energies, and r²SCAN+rVV10's quantum vibrations of the atoms that the zero-point terms cover, with those under 50 cm⁻¹ raised to that. The spread is that of the methods with dispersion. It isn't the whole error, since tunnelling, other paths, anharmonic motion and the other atoms' entropy are left out. None is given where a barrier is too low for the theory, or from a molecule that the method binds by under 3kT. They haven't been checked against measurements, and aren't rates of growth or etching.", "tables": [{"of": "From the gas over saddle 1. It's for a free site and an ideal gas at 1 Torr, and holds while adsorbed molecules mostly desorb again. None is given where they would mostly fill the site.", "rates": [{"celsius": 25, "log10_per_second": {"r²SCAN+rVV10": -9.2, "HSE06-D3(BJ)": -10.4, "rev-vdW-DF2": -7.9, "RPBE": -18.9, "ωB97M-V on a cluster": -16.0}, "spread_in_decades": 8.1}, {"celsius": 250, "log10_per_second": {"r²SCAN+rVV10": -4.3, "HSE06-D3(BJ)": -5.0, "rev-vdW-DF2": -3.6, "RPBE": -9.9, "ωB97M-V on a cluster": -8.2}, "spread_in_decades": 4.6}, {"celsius": 600, "log10_per_second": {"r²SCAN+rVV10": -1.6, "HSE06-D3(BJ)": -2.0, "rev-vdW-DF2": -1.2, "RPBE": -4.9, "ωB97M-V on a cluster": -3.9}, "spread_in_decades": 2.7}]}, {"of": "From the path's start over saddle 1. The molecule can desorb instead, so this doesn't rank gases by how readily they react.", "rates": [{"celsius": 25, "log10_per_second": {"r²SCAN+rVV10": -3.3, "HSE06-D3(BJ)": -5.5, "rev-vdW-DF2": -2.4, "RPBE": null, "ωB97M-V on a cluster": -8.1}, "spread_in_decades": 5.7}, {"celsius": 250, "log10_per_second": {"r²SCAN+rVV10": 3.5, "HSE06-D3(BJ)": 2.2, "rev-vdW-DF2": 4.0, "RPBE": null, "ωB97M-V on a cluster": 0.7}, "spread_in_decades": 3.3}, {"celsius": 600, "log10_per_second": {"r²SCAN+rVV10": 7.0, "HSE06-D3(BJ)": 6.3, "rev-vdW-DF2": 7.3, "RPBE": null, "ωB97M-V on a cluster": null}}]}]}, "notes": ["HSE06-D3(BJ)'s values, and those on a cluster that build on them, are less sure, since the program warned of saddle 2 (dispersion reference change)."], "states": {"about": "All of these are r²SCAN+rVV10's, unless a key names another method. An atom's number is its place in the cell, and a bonded neighbour is any atom within about 1.3 times the sum of the covalent radii, which at a saddle can be a mere contact. Energies count from the surface before the step, with any arriving gas far away. An imaginary wavenumber is from DFT's curvature along a direction that the optimiser's model gave, so its size is a lower limit. Stiff vibrations are the harmonic ones above 1300 cm⁻¹, of the atoms around the reacting bonds alone. Bader's charges are left out where their basins were doubtful, and on a slab with covalent bonds between like atoms, where their signs can mislead. Löwdin's are on another scale, and are too positive by the electrons that their orbitals miss, as their mean shows. A slab's gap and edges are those of the whole thin slab at its k-points, surface states and underside included, so they aren't the material's own. Those points omit Γ, so they can overstate even the slab's gap, and serve only to compare states. Where a molecule has no bound empty level, its LUMO is a state of its box. The dipole is the whole cell's, and is positive where its positive end is on top.", "in_order": [{"state": "the surface before the step", "is": "a minimum", "lengths_Å": {"Si46–Si45": 2.34}, "stiff_vibrations_per_cm": [2143, 2145, 2150], "bonded_neighbours_Å": {"Si45": "Si46 2.34, Si54 2.35, Si48 2.35, Si30 2.35", "Si46": "H64 1.49, Si45 2.34, Si37 2.35, Si43 2.35"}, "loewdin_charges_e": {"Si45": 0.02, "Si46": 0.15, "mean of all atoms": 0.04}, "gap_eV": {"r²SCAN+rVV10": 1.42, "HSE06-D3(BJ)": 1.85}, "band_edges_from_the_vacuum_eV": {"r²SCAN+rVV10": {"highest_filled": -5.04, "lowest_empty": -3.62}, "HSE06-D3(BJ)": {"highest_filled": -5.27, "lowest_empty": -3.42}}, "dipole_e_Å": 0.0}, {"state": "the arriving gas", "is": "a molecule of Br₂", "lengths_Å": {"Br73–Br74": 2.29}, "bonded_neighbours_Å": {"Br73": "Br74 2.29", "Br74": "Br73 2.29"}, "loewdin_charges_e": {"Br73": 0.03, "Br74": 0.03, "mean of all atoms": 0.03}, "homo_lumo_gap_eV": {"r²SCAN+rVV10": 2.65, "HSE06-D3(BJ)": 3.71}}, {"state": "the path's start", "is": "a minimum", "energy_eV": -0.3, "lengths_Å": {"Si46–Br73": 3.27, "Si45–Br74": 5.26, "Br73–Br74": 2.35, "Si46–Si45": 2.35}, "stiff_vibrations_per_cm": [1907, 2168, 2169], "bonded_neighbours_Å": {"Si45": "Si54 2.35, Si46 2.35, Si48 2.35, Si30 2.37", "Si46": "H64 1.53, Si37 2.34, Si43 2.34, Si45 2.35", "Br73": "Br74 2.35", "Br74": "Br73 2.35"}, "loewdin_charges_e": {"Si45": 0.02, "Si46": 0.18, "Br73": 0.03, "Br74": -0.07, "mean of all atoms": 0.04}, "gap_eV": {"r²SCAN+rVV10": 1.1, "HSE06-D3(BJ)": 1.67}, "dipole_e_Å": -0.26}, {"state": "saddle 1", "is": "a saddle", "energy_eV": 0.61, "lengths_Å": {"Si46–Br73": 2.36, "Si45–Br74": 4.54, "Br73–Br74": 2.77, "Si46–Si45": 3.15}, "angles_deg": {"Br74–Br73–Si46": 165, "Si45–Si46–Br73": 54, "Br73–Br74–Si45": 31, "Si46–Si45–Br74": 81}, "imaginary_wavenumber_per_cm": 33, "stiff_vibrations_per_cm": [2145, 2166, 2169], "bonded_neighbours_Å": {"Si45": "Si48 2.32, Si54 2.32, Si30 2.42, Br73 2.59", "Si46": "H64 1.49, Si43 2.32, Si37 2.32, Br73 2.36", "Br73": "Si46 2.36, Si45 2.59, Br74 2.77", "Br74": "Br73 2.77"}, "loewdin_charges_e": {"Si45": 0.18, "Si46": 0.24, "Br73": 0.13, "Br74": -0.48, "mean of all atoms": 0.04}, "gap_eV": {"r²SCAN+rVV10": 0.98, "HSE06-D3(BJ)": 1.32}, "dipole_e_Å": -1.0}, {"state": "intermediate 1", "is": "a minimum", "energy_eV": 0.24, "lengths_Å": {"Si46–Br73": 2.29, "Si45–Br74": 3.39, "Br73–Br74": 3.36, "Si46–Si45": 3.5}, "other_bonds_since_the_reactants": "Si45–Br73 formed"}, {"state": "saddle 2", "is": "a saddle", "energy_eV": 0.45, "lengths_Å": {"Si46–Br73": 2.32, "Si45–Br74": 2.66, "Br73–Br74": 3.24, "Si46–Si45": 3.62}, "angles_deg": {"Br74–Br73–Si46": 153, "Si45–Si46–Br73": 42, "Br73–Br74–Si45": 47, "Si46–Si45–Br74": 118}, "imaginary_wavenumber_per_cm": 110, "stiff_vibrations_per_cm": [2172, 2188, 2190], "bonded_neighbours_Å": {"Si45": "Si48 2.30, Si54 2.31, Br73 2.44, Br74 2.66", "Si46": "H64 1.49, Si43 2.31, Si37 2.31, Br73 2.32", "Br73": "Si46 2.32, Si45 2.44", "Br74": "Si45 2.66"}, "loewdin_charges_e": {"Si45": 0.34, "Si46": 0.35, "Br73": 0.08, "Br74": -0.41, "mean of all atoms": 0.04}, "gap_eV": {"r²SCAN+rVV10": 1.45, "HSE06-D3(BJ)": 1.87}, "dipole_e_Å": -0.17, "other_bonds_since_the_reactants": "Si30–Si45 parted"}, {"state": "the path's end", "is": "a minimum", "energy_eV": 0.22, "lengths_Å": {"Si46–Br73": 2.39, "Si45–Br74": 2.28, "Br73–Br74": 3.38, "Si46–Si45": 3.86}, "stiff_vibrations_per_cm": [2120, 2122, 2158], "bonded_neighbours_Å": {"Si45": "Br74 2.28, Br73 2.39, Si48 2.33, Si54 2.34", "Si46": "H64 1.49, Si43 2.32, Si37 2.32, Br73 2.39", "Br73": "Si46 2.39, Si45 2.39", "Br74": "Si45 2.28"}, "loewdin_charges_e": {"Si45": 0.46, "Si46": 0.35, "Br73": 0.05, "Br74": -0.2, "mean of all atoms": 0.04}, "gap_eV": {"r²SCAN+rVV10": 1.35, "HSE06-D3(BJ)": 1.77}, "dipole_e_Å": 0.19, "other_bonds_since_the_reactants": "Si45–Br73 formed, and Si30–Si45 parted"}]}, "structures": {"about": "Positions in Å of the reacting groups and the atoms that hold them, with the vacuum along +z. The minima and saddles are r²SCAN+rVV10's. The slab is periodic in its plane, so two bonded atoms may be printed a cell apart.", "the path's start": "Si30 3.84 2.22 11.44; Si37 5.79 5.56 13.75; Si43 1.90 5.56 13.75; Si45 3.84 2.21 13.81; Si46 3.84 4.47 14.47; Si48 5.78 1.10 14.55; Si54 1.91 1.10 14.55; H64 3.85 4.63 15.99; Br73 3.83 3.05 17.42; Br74 3.81 1.31 18.99", "saddle 1": "Si30 3.84 2.28 11.50; Si37 5.82 5.56 13.74; Si43 1.87 5.56 13.74; Si45 3.85 2.02 13.90; Si46 3.84 5.03 14.84; Si48 5.83 1.00 14.56; Si54 1.86 1.01 14.56; H64 3.85 6.00 15.97; Br73 3.86 3.13 16.24; Br74 3.88 1.39 18.40", "saddle 2": "Si30 3.84 2.22 11.75; Si37 5.84 5.58 13.72; Si43 1.85 5.58 13.72; Si45 3.84 1.65 14.65; Si46 3.84 5.27 14.85; Si48 6.05 0.97 14.68; Si54 1.64 0.97 14.68; H64 3.84 6.24 15.97; Br73 3.84 3.46 16.29; Br74 3.85 0.28 16.93", "the path's end": "Si30 3.85 2.21 11.76; Si37 5.84 5.58 13.71; Si43 1.85 5.58 13.71; Si45 3.85 1.44 15.49; Si46 3.84 5.25 14.84; Si48 6.01 0.96 14.74; Si54 1.69 0.96 14.74; H64 3.84 6.24 15.95; Br73 3.85 3.58 16.55; Br74 3.85 0.32 17.47"}, "notes_on_the_results": {"doubts": ["By the path's end, Si30–Si45 parted too. The equation doesn't show that, and the energies include it.", "In the path's end Br73 bridges Si45 and Si46, which the equation doesn't show."]}, "run_times": ["search for the step's paths with the learned potential PET-MAD and D3(BJ) (74 atoms): 5,167 s on 16 vCPUs (AMD EPYC).", "starts for a second search with the learned potential PET-MAD and D3(BJ) (74 atoms): 216 s on 8 vCPUs (AMD EPYC).", "searches for saddles and their ends with a learned potential, and not DFT (74 atoms): 39 s on one shared H100.", "r²SCAN+rVV10 relaxation, with the learned potential PET-MAD choosing the steps, 6 runs (72 to 74 atoms): 28 to 131 s each on 16 vCPUs (AMD EPYC, Intel Xeon).", "r²SCAN+rVV10 single point, with a search for lower electronic states, 13 runs (72 to 74 atoms): 38 to 150 s each on 16 vCPUs (AMD EPYC, Intel Xeon).", "r²SCAN+rVV10 relaxation of a molecule in the DFT code, with the learned potential PET-MAD choosing the steps (2 atoms): 9 s on 8 vCPUs (AMD EPYC).", "r²SCAN+rVV10 single point of a molecule in the DFT code, with a search for lower electronic states, 2 runs (2 atoms): 12 to 14 s each on 8 vCPUs (AMD EPYC).", "r²SCAN+rVV10 search for saddles and their ends in the DFT code, with the learned potential PET-MAD choosing the steps (74 atoms): 1,513 s on 16 vCPUs (Intel Xeon).", "search for the lowest product with the learned potential PET-MAD and D3(BJ) (74 atoms): 154 s on 16 vCPUs (AMD EPYC).", "first guesses at the step's saddles with the learned potential PET-MAD and D3(BJ) (74 atoms): 96 s on 16 vCPUs (Intel Xeon).", "relaxations with a learned potential, and not DFT (74 atoms): 37 s on one shared H100.", "checks of the proposed structures with the learned potential PET-MAD and D3(BJ) (74 atoms): 12 s on 8 vCPUs (Intel Xeon).", "rev-vdW-DF2 single point, with a search for lower electronic states, 2 runs (72 to 74 atoms): 29 to 132 s each on 16 vCPUs (AMD EPYC, Intel Xeon).", "RPBE single point, with a search for lower electronic states, 2 runs (72 to 74 atoms): 23 to 24 s each on 16 vCPUs (AMD EPYC).", "HSE06-D3(BJ) single point, with a search for lower electronic states (74 atoms): 321 s on 16 vCPUs (Intel Xeon Platinum 8559C).", "ωB97M-V single point, with a search for lower electronic states (74 atoms): 1,583 s on 16 vCPUs (Intel Xeon 6975P-C).", "rev-vdW-DF2 single point of a molecule in the DFT code, with a search for lower electronic states (2 atoms): 9 s on 8 vCPUs (AMD EPYC).", "RPBE single point of a molecule in the DFT code, with a search for lower electronic states (2 atoms): 5 s on 8 vCPUs (AMD EPYC).", "HSE06-D3(BJ) single point of a molecule in the DFT code, with a search for lower electronic states (2 atoms): 8 s on 8 vCPUs (AMD EPYC).", "HSE06-D3(BJ) single point, with a search for lower electronic states (72 atoms): 15 s on one H200.", "rev-vdW-DF2 single points on 4 structures in the DFT code, with a search for lower electronic states (74 atoms): 153 s on 16 vCPUs (AMD EPYC).", "RPBE single points on 4 structures in the DFT code, with a search for lower electronic states (74 atoms): 149 s on 16 vCPUs (AMD EPYC).", "HSE06-D3(BJ) single points on 4 structures in the DFT code, with a search for lower electronic states (74 atoms): 52 s on one H200.", "r²SCAN+rVV10 single points on 4 structures in the DFT code, with a search for lower electronic states (74 atoms): 441 s on 16 vCPUs (AMD EPYC).", "r²SCAN+rVV10 force constants by finite differences in the DFT code, 5 runs (72 to 74 atoms): 262 to 627 s each on 16 vCPUs (AMD EPYC).", "r²SCAN+rVV10 force constants by finite differences in the DFT code (2 atoms): 21 s on 8 vCPUs (AMD EPYC).", "single points of a molecule or a capped cluster in HSE06-D3(BJ), ωB97M-V, r²SCAN+rVV10, in a triple-zeta basis, in the DFT code, 4 runs (2 to 35 atoms): 4 to 88 s each on 8 vCPUs (AMD EPYC, Intel Xeon).", "single points of a molecule or a capped cluster in HSE06-D3(BJ), ωB97M-V, r²SCAN+rVV10, in a triple-zeta basis, in the DFT code, 4 runs (37 atoms): 41 to 71 s each on 16 vCPUs (AMD EPYC, Intel Xeon)."]}